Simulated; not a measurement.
{"material": "amorphous Lu₂O₃ on InP", "family": "amorphous insulators on silicon, germanium and other cubic channels", "design": {"channel": "InP", "host": "Lu", "guest": null, "share": 0.5, "nitrogen": 0}, "what": "one periodic stack of partly crystallised Lu₂O₃ and InP(001), with two interfaces", "formula": "In48Lu56O96P40", "method": "A stack is periodic, with two abrupt interfaces on InP(001), and has no native oxide, interlayer, hydrogen or fixed charge. Both of the channel's faces end in In. The insulator has just enough extra anions to take the electrons of the faces' cut bonds. The insulator was melted and quenched between the faces by the learned potential PET-MAD, with every mass set to 25 u, under restraints that keep the channel whole, its back bonds free of anions, the anions apart and the film unpolarised. Then r²SCAN relaxed it for up to about eight steps at one k-point, with the channel's inner planes held, and lined up the two sides by the potentials at their atoms. The insulator's edges are medians over 6 cells of the glass alone, which PET-MAD quenched and r²SCAN relaxed. They are from PBE0 with 1/ε∞ of exact exchange, in one snapshot of PET-MAD's zero-point and 300 K vibrations. The channel's edges are HSE06's at r²SCAN's lattice, with the valence edge raised as spin–orbit coupling raises r²SCAN's. The code is our DFT code, but for the channel's lattice and spin–orbit shift and the glass's ε∞, which are VASP's.", "check_against_measurements": {"summary": "This method failed its check, against internal photoemission from one group on 12 channels and photoemission from seven groups on silicon. Between channels, a change in the insulator's conduction edge over the channel's valence edge was 0.68 eV off (root mean square), where 0.5 was allowed and predicting no change gives 0.70. A change of insulator was 0.69 eV off for electrons, against 0.64, and 0.87 for holes, against 0.92. Without silica, both were about twice as far off as predicting no change. Against internal photoemission, the conduction edges of insulators other than silica lay 0.5 eV too low on silicon, on average, and 0.5 eV too high on germanium. Barriers for holes were 0.7 eV too high on average, and Al₂O₃'s and HfO₂'s on silicon 0.9 to 2.3 eV too high. Nine of the alloy channels weren't compared, SiGe among them. The channel's gap, which the barrier for electrons subtracts, is unchecked, as are the density, the permittivity and the bonds.", "properties": {}}, "caveats": ["The potential feels no long-range field, and it sets where the ions near the interface end up, and so the interface's dipole. Melting eight pairs again in r²SCAN moved their mean barriers by up to 0.7 eV, and the standard errors leave that out.", "A stack has a gap if r²SCAN gives it over 0.3 eV at its one k-point. The others are averaged in, and the mean is unsound if they are the majority.", "By our own rule, a cell is partly crystallised if its cations' strongest Bragg peak is over half a perfect crystal's. Glassy ones have 0.15 to 0.4 of it, and some lie between.", "The hybrid's gaps of these glasses can miss those of real films by about 2 eV either way. Silica's is 9.9 eV against a measured 8.9 (Afanas'ev and Stesmans, 2000)."], "this_stack": {"electron_barrier_ev": 2.305, "hole_barrier_ev": 1.86, "r2scan_gap_at_one_k_point_ev": 1.749}, "mean_of_all_stacks": {"electron_barrier_ev": 2.25, "hole_barrier_ev": 1.915, "percent_with_a_gap": 100.0}, "partly_crystallised": true, "strongest_bragg_peak_of_the_cations": 0.69, "mean_atom_of_the_channel_faces": {"bonds_to_insulator_anions": 2.125, "bonds_to_insulator_cations": 0.125, "bonds_along_the_face": 0.0, "share_with_under_four_bonds": 0.0}, "largest_force_left_ev_angstrom": 0.067, "quench_ps": 14.7, "structure_from_learned_potential": {"lattice_angstrom": [[11.81, 0.0, 0.0], [0.0, 11.81, 0.0], [0.0, 0.0, 31.736]], "sites_fractional": [["In", 0.0296, 0.0266, 0.4756], ["In", 0.2463, 0.2555, 0.4633], ["In", 0.9831, 0.5244, 0.4648], ["In", 0.2877, 0.7439, 0.4705], ["In", 0.4923, 0.995, 0.4671], ["In", 0.7724, 0.2004, 0.4773], ["In", 0.5367, 0.5208, 0.4516], ["In", 0.748, 0.7563, 0.4594], ["P", 0.1194, 0.3886, 0.4226], ["P", 0.3802, 0.1337, 0.4202], ["P", 0.1366, 0.872, 0.4263], ["P", 0.3846, 0.6263, 0.4148], ["P", 0.6508, 0.3609, 0.4202], ["P", 0.8917, 0.1162, 0.4191], ["P", 0.6199, 0.8826, 0.4174], ["P", 0.8756, 0.6386, 0.4123], ["In", 0.002, 0.2556, 0.3729], ["In", 0.2511, 0.9997, 0.3749], ["In", 0.0127, 0.7625, 0.3727], ["In", 0.2491, 0.4998, 0.3719], ["In", 0.5085, 0.2566, 0.3732], ["In", 0.7539, 0.0033, 0.372], ["In", 0.5046, 0.7561, 0.3693], ["In", 0.7524, 0.499, 0.3713], ["P", 0.125, 0.125, 0.3256], ["P", 0.375, 0.375, 0.3256], ["P", 0.125, 0.625, 0.3256], ["P", 0.375, 0.875, 0.3256], ["P", 0.625, 0.125, 0.3256], ["P", 0.875, 0.375, 0.3256], ["P", 0.625, 0.625, 0.3256], ["P", 0.875, 0.875, 0.3256], ["In", 0.0, 0.0, 0.2791], ["In", 0.25, 0.25, 0.2791], ["In", 0.0, 0.5, 0.2791], ["In", 0.25, 0.75, 0.2791], ["In", 0.5, 0.0, 0.2791], ["In", 0.75, 0.25, 0.2791], ["In", 0.5, 0.5, 0.2791], ["In", 0.75, 0.75, 0.2791], ["P", 0.125, 0.375, 0.2326], ["P", 0.375, 0.125, 0.2326], ["P", 0.125, 0.875, 0.2326], ["P", 0.375, 0.625, 0.2326], ["P", 0.625, 0.375, 0.2326], ["P", 0.875, 0.125, 0.2326], ["P", 0.625, 0.875, 0.2326], ["P", 0.875, 0.625, 0.2326], ["In", 0.0, 0.25, 0.1861], ["In", 0.25, 0.0, 0.1861], ["In", 0.0, 0.75, 0.1861], ["In", 0.25, 0.5, 0.1861], ["In", 0.5, 0.25, 0.1861], ["In", 0.75, 0.0, 0.1861], ["In", 0.5, 0.75, 0.1861], ["In", 0.75, 0.5, 0.1861], ["P", 0.125, 0.125, 0.1395], ["P", 0.375, 0.375, 0.1395], ["P", 0.125, 0.625, 0.1395], ["P", 0.375, 0.875, 0.1395], ["P", 0.625, 0.125, 0.1395], ["P", 0.875, 0.375, 0.1395], ["P", 0.625, 0.625, 0.1395], ["P", 0.875, 0.875, 0.1395], ["In", 0.0027, 0.0018, 0.0914], ["In", 0.2424, 0.2517, 0.092], ["In", 0.9986, 0.5015, 0.0931], ["In", 0.2467, 0.752, 0.0938], ["In", 0.5008, 0.0001, 0.0941], ["In", 0.7507, 0.2471, 0.0924], ["In", 0.5059, 0.4932, 0.0955], ["In", 0.7517, 0.7497, 0.0934], ["P", 0.1155, 0.3786, 0.0428], ["P", 0.3656, 0.1141, 0.0483], ["P", 0.1264, 0.8729, 0.0426], ["P", 0.3786, 0.6214, 0.0536], ["P", 0.6215, 0.3691, 0.046], ["P", 0.8786, 0.1292, 0.0434], ["P", 0.6299, 0.8805, 0.0475], ["P", 0.8734, 0.6232, 0.0461], ["In", 0.9676, 0.2821, 0.9939], ["In", 0.2861, 0.9621, 0.9985], ["In", 0.981, 0.7636, 0.9998], ["In", 0.2639, 0.4978, 0.0055], ["In", 0.4723, 0.2566, 0.0057], ["In", 0.7643, 0.9891, 0.9992], ["In", 0.5182, 0.7298, 0.0095], ["In", 0.7414, 0.5037, 0.0005], ["O", 0.8976, 0.1107, 0.5178], ["O", 0.8639, 0.7613, 0.8295], ["O", 0.3344, 0.2738, 0.8885], ["O", 0.0742, 0.4442, 0.9244], ["O", 0.5361, 0.608, 0.6134], ["Lu", 0.1435, 0.6103, 0.91], ["Lu", 0.4243, 0.9466, 0.8175], ["O", 0.6231, 0.0918, 0.732], ["O", 0.5156, 0.1748, 0.9511], ["Lu", 0.0961, 0.8497, 0.7256], ["O", 0.5326, 0.4484, 0.5117], ["O", 0.0054, 0.9719, 0.7566], ["O", 0.1217, 0.9505, 0.6691], ["Lu", 0.6499, 0.1102, 0.8038], ["O", 0.0209, 0.7033, 0.9415], ["O", 0.4711, 0.4423, 0.6672], ["Lu", 0.1484, 0.294, 0.903], ["O", 0.4901, 0.4228, 0.8063], ["Lu", 0.3832, 0.5873, 0.6525], ["O", 0.7381, 0.7648, 0.6747], ["O", 0.2391, 0.124, 0.7333], ["O", 0.2766, 0.0509, 0.8447], ["O", 0.398, 0.7643, 0.8159], ["Lu", 0.6626, 0.2472, 0.9166], ["O", 0.9971, 0.9299, 0.9147], ["Lu", 0.6412, 0.9662, 0.8936], ["O", 0.071, 0.335, 0.8472], ["Lu", 0.3983, 0.2773, 0.8233], ["Lu", 0.2559, 0.9652, 0.5425], ["Lu", 0.9121, 0.3429, 0.5616], ["Lu", 0.9007, 0.4343, 0.9007], ["O", 0.0689, 0.9323, 0.5316], ["Lu", 0.1251, 0.5871, 0.7132], ["O", 0.077, 0.2729, 0.5719], ["O", 0.8331, 0.7303, 0.5985], ["Lu", 0.1562, 0.2964, 0.7334], ["Lu", 0.1491, 0.0557, 0.7922], ["O", 0.8099, 0.5525, 0.757], ["O", 0.6083, 0.9385, 0.8248], ["O", 0.3204, 0.8765, 0.5967], ["O", 0.1749, 0.1235, 0.5013], ["O", 0.8617, 0.45, 0.8327], ["O", 0.6229, 0.6061, 0.8336], ["O", 0.7747, 0.4753, 0.5833], ["O", 0.2899, 0.6203, 0.5188], ["Lu", 0.3785, 0.76, 0.7427], ["O", 0.1732, 0.0666, 0.5932], ["O", 0.2878, 0.5834, 0.9492], ["O", 0.3989, 0.0884, 0.6594], ["Lu", 0.1712, 0.4635, 0.8141], ["O", 0.0282, 0.2058, 0.7674], ["Lu", 0.7138, 0.4699, 0.5196], ["O", 0.4671, 0.9165, 0.7453], ["Lu", 0.3894, 0.476, 0.5483], ["O", 0.8119, 0.0008, 0.6834], ["O", 0.6169, 0.4522, 0.7388], ["O", 0.0164, 0.6479, 0.5111], ["Lu", 0.9171, 0.2528, 0.8218], ["O", 0.0916, 0.2457, 0.6742], ["Lu", 0.8869, 0.4296, 0.714], ["Lu", 0.555, 0.2095, 0.5473], ["O", 0.0847, 0.7361, 0.5894], ["O", 0.8776, 0.2059, 0.6045], ["Lu", 0.6734, 0.6236, 0.7169], ["Lu", 0.444, 0.2703, 0.6483], ["Lu", 0.4761, 0.9758, 0.6072], ["O", 0.2462, 0.4552, 0.6958], ["O", 0.4565, 0.2705, 0.7193], ["Lu", 0.4226, 0.4475, 0.7362], ["O", 0.8396, 0.8462, 0.9735], ["Lu", 0.6443, 0.2763, 0.7239], ["Lu", 0.3987, 0.1063, 0.9061], ["O", 0.6179, 0.615, 0.9749], ["O", 0.4549, 0.934, 0.8887], ["Lu", 0.193, 0.7472, 0.8156], ["Lu", 0.8966, 0.5761, 0.6246], ["Lu", 0.6419, 0.7548, 0.6149], ["O", 0.4007, 0.834, 0.9769], ["O", 0.2411, 0.8781, 0.7657], ["O", 0.5838, 0.1447, 0.8701], ["O", 0.6642, 0.7716, 0.756], ["O", 0.3663, 0.8914, 0.4947], ["Lu", 0.922, 0.9425, 0.82], ["Lu", 0.6416, 0.9077, 0.7115], ["Lu", 0.9973, 0.0893, 0.5747], ["Lu", 0.1352, 0.3882, 0.6326], ["O", 0.6669, 0.6162, 0.4833], ["O", 0.2956, 0.4914, 0.8632], ["Lu", 0.1554, 0.9493, 0.8891], ["Lu", 0.1395, 0.5959, 0.5567], ["O", 0.0315, 0.2009, 0.9408], ["Lu", 0.7532, 0.1462, 0.642], ["Lu", 0.9362, 0.6075, 0.8026], ["O", 0.0671, 0.7008, 0.7644], ["Lu", 0.4245, 0.0907, 0.7288], ["O", 0.8132, 0.854, 0.5074], ["O", 0.4765, 0.6281, 0.7144], ["O", 0.7683, 0.5136, 0.6692], ["O", 0.8333, 0.3787, 0.9655], ["O", 0.629, 0.1004, 0.5935], ["Lu", 0.4051, 0.451, 0.9178], ["Lu", 0.1866, 0.8135, 0.6345], ["Lu", 0.629, 0.4471, 0.627], ["O", 0.2773, 0.3399, 0.7823], ["Lu", 0.6457, 0.6015, 0.9061], ["O", 0.8254, 0.5943, 0.9094], ["Lu", 0.4317, 0.587, 0.8298], ["O", 0.827, 0.0807, 0.7902], ["Lu", 0.6831, 0.773, 0.8218], ["O", 0.3971, 0.0981, 0.5547], ["O", 0.2664, 0.5223, 0.6026], ["Lu", 0.9031, 0.1074, 0.7312], ["O", 0.6273, 0.0831, 0.4998], ["O", 0.8822, 0.416, 0.4993], ["O", 0.0105, 0.494, 0.672], ["O", 0.3035, 0.3432, 0.5178], ["O", 0.5895, 0.4153, 0.9089], ["O", 0.8088, 0.9632, 0.8714], ["O", 0.2282, 0.7778, 0.8865], ["O", 0.6745, 0.7852, 0.8957], ["O", 0.3639, 0.3722, 0.9774], ["Lu", 0.8713, 0.7858, 0.9086], ["Lu", 0.9096, 0.0878, 0.908], ["Lu", 0.3896, 0.7781, 0.9136], ["O", 0.0488, 0.4582, 0.7574], ["O", 0.4599, 0.1254, 0.7959], ["O", 0.2761, 0.2707, 0.6241], ["O", 0.7167, 0.2867, 0.5307], ["O", 0.5487, 0.8735, 0.6554], ["O", 0.8303, 0.2541, 0.8842], ["Lu", 0.7329, 0.9815, 0.5464], ["O", 0.4634, 0.6238, 0.8959], ["O", 0.0858, 0.6082, 0.8439], ["Lu", 0.6875, 0.4537, 0.8023], ["O", 0.7391, 0.0764, 0.9422], ["O", 0.7156, 0.2789, 0.7905], ["Lu", 0.9503, 0.7965, 0.5462], ["O", 0.0149, 0.7429, 0.6763], ["O", 0.6343, 0.2768, 0.6552], ["Lu", 0.2074, 0.1095, 0.659], ["O", 0.8789, 0.9541, 0.592], ["O", 0.604, 0.8775, 0.5699], ["O", 0.258, 0.7166, 0.6871], ["O", 0.262, 0.0273, 0.9388], ["Lu", 0.8836, 0.8513, 0.6504], ["O", 0.2891, 0.5952, 0.7782], ["O", 0.8246, 0.2587, 0.7047], ["O", 0.0106, 0.0978, 0.8485], ["O", 0.498, 0.3477, 0.5873], ["O", 0.0164, 0.4829, 0.5873], ["Lu", 0.2447, 0.2169, 0.5614], ["O", 0.096, 0.8946, 0.8286]]}, "structure_after_r2scan": {"lattice_angstrom": [[11.81, 0.0, 0.0], [0.0, 11.81, 0.0], [0.0, 0.0, 31.736]], "sites_fractional": [["In", 0.0146, 0.0268, 0.4756], ["In", 0.2434, 0.2438, 0.4638], ["In", 0.9736, 0.5125, 0.4645], ["In", 0.2763, 0.7348, 0.4706], ["In", 0.4739, 0.9831, 0.4685], ["In", 0.7896, 0.2319, 0.4766], ["In", 0.5333, 0.5277, 0.4497], ["In", 0.7465, 0.7562, 0.4563], ["P", 0.1188, 0.3842, 0.4237], ["P", 0.3749, 0.1262, 0.419], ["P", 0.1285, 0.8687, 0.4273], ["P", 0.3791, 0.629, 0.4135], ["P", 0.643, 0.3631, 0.4193], ["P", 0.8868, 0.1217, 0.4183], ["P", 0.6129, 0.8827, 0.4174], ["P", 0.8758, 0.6343, 0.4114], ["In", 0.0027, 0.2546, 0.3726], ["In", 0.2456, 0.9942, 0.3754], ["In", 0.0117, 0.7602, 0.3726], ["In", 0.2468, 0.4971, 0.3724], ["In", 0.5049, 0.2527, 0.3735], ["In", 0.7505, 0.0027, 0.373], ["In", 0.5037, 0.7551, 0.3689], ["In", 0.749, 0.497, 0.3713], ["P", 0.125, 0.125, 0.3256], ["P", 0.375, 0.375, 0.3256], ["P", 0.125, 0.625, 0.3256], ["P", 0.375, 0.875, 0.3256], ["P", 0.625, 0.125, 0.3256], ["P", 0.875, 0.375, 0.3256], ["P", 0.625, 0.625, 0.3256], ["P", 0.875, 0.875, 0.3256], ["In", 0.0, 0.0, 0.2791], ["In", 0.25, 0.25, 0.2791], ["In", 0.0, 0.5, 0.2791], ["In", 0.25, 0.75, 0.2791], ["In", 0.5, 0.0, 0.2791], ["In", 0.75, 0.25, 0.2791], ["In", 0.5, 0.5, 0.2791], ["In", 0.75, 0.75, 0.2791], ["P", 0.125, 0.375, 0.2326], ["P", 0.375, 0.125, 0.2326], ["P", 0.125, 0.875, 0.2326], ["P", 0.375, 0.625, 0.2326], ["P", 0.625, 0.375, 0.2326], ["P", 0.875, 0.125, 0.2326], ["P", 0.625, 0.875, 0.2326], ["P", 0.875, 0.625, 0.2326], ["In", 0.0, 0.25, 0.1861], ["In", 0.25, 0.0, 0.1861], ["In", 0.0, 0.75, 0.1861], ["In", 0.25, 0.5, 0.1861], ["In", 0.5, 0.25, 0.1861], ["In", 0.75, 0.0, 0.1861], ["In", 0.5, 0.75, 0.1861], ["In", 0.75, 0.5, 0.1861], ["P", 0.125, 0.125, 0.1395], ["P", 0.375, 0.375, 0.1395], ["P", 0.125, 0.625, 0.1395], ["P", 0.375, 0.875, 0.1395], ["P", 0.625, 0.125, 0.1395], ["P", 0.875, 0.375, 0.1395], ["P", 0.625, 0.625, 0.1395], ["P", 0.875, 0.875, 0.1395], ["In", 0.0011, 0.0035, 0.091], ["In", 0.2415, 0.2529, 0.0922], ["In", 0.999, 0.5007, 0.0934], ["In", 0.247, 0.7525, 0.0938], ["In", 0.4997, 0.001, 0.0939], ["In", 0.7512, 0.2462, 0.092], ["In", 0.5061, 0.493, 0.0953], ["In", 0.7507, 0.7504, 0.0936], ["P", 0.1161, 0.3797, 0.0426], ["P", 0.3638, 0.116, 0.0485], ["P", 0.1251, 0.8729, 0.0432], ["P", 0.3795, 0.6222, 0.0538], ["P", 0.6208, 0.3682, 0.0455], ["P", 0.8791, 0.1312, 0.0424], ["P", 0.6292, 0.8804, 0.0473], ["P", 0.8707, 0.6211, 0.0471], ["In", 0.9675, 0.2885, 0.9929], ["In", 0.2817, 0.9662, 0.9988], ["In", 0.9793, 0.76, 0.0017], ["In", 0.2621, 0.5021, 0.0054], ["In", 0.4681, 0.2594, 0.0053], ["In", 0.7643, 0.9877, 0.9992], ["In", 0.5181, 0.7298, 0.0092], ["In", 0.7411, 0.5022, 0.0005], ["O", 0.8807, 0.1124, 0.5161], ["O", 0.8593, 0.7702, 0.8325], ["O", 0.33, 0.279, 0.886], ["O", 0.0778, 0.4327, 0.9281], ["O", 0.5456, 0.614, 0.6181], ["Lu", 0.1392, 0.602, 0.9102], ["Lu", 0.4135, 0.9425, 0.8202], ["O", 0.6182, 0.0864, 0.7356], ["O", 0.5044, 0.1774, 0.9506], ["Lu", 0.0699, 0.8454, 0.7266], ["O", 0.5184, 0.4783, 0.5115], ["O", 0.9899, 0.9729, 0.7584], ["O", 0.0938, 0.9503, 0.6686], ["Lu", 0.6512, 0.0978, 0.8072], ["O", 0.0181, 0.6991, 0.9431], ["O", 0.4665, 0.4418, 0.6655], ["Lu", 0.142, 0.2786, 0.9028], ["O", 0.476, 0.4451, 0.803], ["Lu", 0.389, 0.5926, 0.6515], ["O", 0.7426, 0.7747, 0.6742], ["O", 0.2364, 0.1154, 0.7309], ["O", 0.2651, 0.0423, 0.8481], ["O", 0.3752, 0.7645, 0.8124], ["Lu", 0.6459, 0.2452, 0.9132], ["O", 0.961, 0.9254, 0.8985], ["Lu", 0.6292, 0.9602, 0.8949], ["O", 0.0581, 0.3437, 0.8517], ["Lu", 0.4302, 0.2742, 0.8216], ["Lu", 0.2356, 0.9571, 0.5447], ["Lu", 0.9095, 0.3676, 0.5672], ["Lu", 0.9024, 0.4239, 0.8978], ["O", 0.0457, 0.9345, 0.5316], ["Lu", 0.1392, 0.5775, 0.7213], ["O", 0.0687, 0.283, 0.5711], ["O", 0.8383, 0.748, 0.5972], ["Lu", 0.1658, 0.2891, 0.7355], ["Lu", 0.1509, 0.0496, 0.7905], ["O", 0.8002, 0.5667, 0.7598], ["O", 0.5911, 0.9269, 0.8264], ["O", 0.3063, 0.8767, 0.5996], ["O", 0.1594, 0.1216, 0.5013], ["O", 0.8492, 0.4368, 0.8285], ["O", 0.6162, 0.6093, 0.8336], ["O", 0.7624, 0.4811, 0.5818], ["O", 0.2763, 0.6058, 0.5163], ["Lu", 0.365, 0.7622, 0.7407], ["O", 0.1516, 0.0669, 0.593], ["O", 0.2857, 0.5931, 0.95], ["O", 0.3914, 0.0867, 0.6578], ["Lu", 0.172, 0.4548, 0.8163], ["O", 0.0429, 0.1985, 0.7707], ["Lu", 0.6965, 0.4685, 0.5203], ["O", 0.4601, 0.9105, 0.7417], ["Lu", 0.3811, 0.4653, 0.5493], ["O", 0.806, 0.0187, 0.6838], ["O", 0.6172, 0.4516, 0.7364], ["O", 0.0043, 0.6302, 0.5123], ["Lu", 0.9224, 0.2536, 0.8194], ["O", 0.0852, 0.2415, 0.6765], ["Lu", 0.888, 0.4456, 0.7204], ["Lu", 0.5274, 0.2056, 0.5419], ["O", 0.0891, 0.7448, 0.584], ["O", 0.8639, 0.2261, 0.6039], ["Lu", 0.6692, 0.6294, 0.7164], ["Lu", 0.4435, 0.2685, 0.6471], ["Lu", 0.4646, 0.9745, 0.6056], ["O", 0.2446, 0.44, 0.6983], ["O", 0.453, 0.2679, 0.7186], ["Lu", 0.4204, 0.446, 0.7351], ["O", 0.8461, 0.8489, 0.9734], ["Lu", 0.641, 0.2694, 0.7263], ["Lu", 0.3861, 0.1061, 0.9049], ["O", 0.621, 0.616, 0.9741], ["O", 0.4437, 0.9279, 0.8917], ["Lu", 0.1783, 0.7447, 0.8155], ["Lu", 0.9098, 0.6054, 0.6354], ["Lu", 0.6461, 0.7622, 0.6138], ["O", 0.3951, 0.8358, 0.9796], ["O", 0.2212, 0.8731, 0.7611], ["O", 0.5546, 0.1433, 0.87], ["O", 0.6651, 0.7773, 0.7554], ["O", 0.3471, 0.8823, 0.496], ["Lu", 0.9153, 0.9551, 0.8238], ["Lu", 0.6372, 0.9116, 0.7112], ["Lu", 0.9775, 0.103, 0.5732], ["Lu", 0.1355, 0.3913, 0.6379], ["O", 0.6742, 0.6107, 0.4784], ["O", 0.2855, 0.5119, 0.8657], ["Lu", 0.1389, 0.9494, 0.8885], ["Lu", 0.1358, 0.5929, 0.5587], ["O", 0.0187, 0.1941, 0.9413], ["Lu", 0.7396, 0.1334, 0.6328], ["Lu", 0.9252, 0.6095, 0.8069], ["O", 0.0475, 0.6968, 0.7649], ["Lu", 0.4209, 0.0863, 0.7281], ["O", 0.808, 0.8541, 0.5051], ["O", 0.471, 0.6299, 0.7148], ["O", 0.7736, 0.5247, 0.6705], ["O", 0.835, 0.3842, 0.9645], ["O", 0.6051, 0.1035, 0.5894], ["Lu", 0.3961, 0.4512, 0.9164], ["Lu", 0.1717, 0.8109, 0.6366], ["Lu", 0.6344, 0.4478, 0.6297], ["O", 0.2818, 0.3307, 0.7863], ["Lu", 0.6411, 0.5997, 0.9051], ["O", 0.8233, 0.5846, 0.9032], ["Lu", 0.4221, 0.597, 0.8308], ["O", 0.8283, 0.1084, 0.7884], ["Lu", 0.6808, 0.7724, 0.8207], ["O", 0.3746, 0.0864, 0.554], ["O", 0.265, 0.5225, 0.6036], ["Lu", 0.9106, 0.12, 0.7291], ["O", 0.598, 0.0723, 0.4999], ["O", 0.8721, 0.3982, 0.4992], ["O", 0.0176, 0.5013, 0.678], ["O", 0.3225, 0.3186, 0.5173], ["O", 0.5773, 0.4148, 0.9055], ["O", 0.7708, 0.0172, 0.8598], ["O", 0.2132, 0.778, 0.8872], ["O", 0.6824, 0.7866, 0.8965], ["O", 0.3621, 0.3779, 0.9772], ["Lu", 0.8692, 0.7694, 0.9092], ["Lu", 0.8901, 0.0951, 0.9069], ["Lu", 0.3706, 0.7731, 0.9179], ["O", 0.0489, 0.4507, 0.7621], ["O", 0.4425, 0.1099, 0.795], ["O", 0.2704, 0.2682, 0.6242], ["O", 0.6817, 0.2876, 0.5226], ["O", 0.5534, 0.882, 0.6529], ["O", 0.8191, 0.2568, 0.8842], ["Lu", 0.7154, 0.9836, 0.5407], ["O", 0.4612, 0.6304, 0.8971], ["O", 0.0755, 0.6031, 0.8453], ["Lu", 0.6717, 0.4541, 0.8016], ["O", 0.7267, 0.0707, 0.9423], ["O", 0.6272, 0.2764, 0.7988], ["Lu", 0.9433, 0.7849, 0.5421], ["O", 0.0001, 0.7447, 0.6703], ["O", 0.6389, 0.2729, 0.6571], ["Lu", 0.1989, 0.1047, 0.6591], ["O", 0.8406, 0.9907, 0.5957], ["O", 0.5936, 0.875, 0.567], ["O", 0.2506, 0.7093, 0.6857], ["O", 0.2461, 0.0295, 0.9395], ["Lu", 0.8792, 0.8754, 0.6489], ["O", 0.2677, 0.592, 0.7758], ["O", 0.8265, 0.2824, 0.7267], ["O", 0.0113, 0.1066, 0.8518], ["O", 0.4981, 0.3493, 0.5863], ["O", 0.013, 0.4961, 0.5953], ["Lu", 0.2316, 0.2123, 0.5623], ["O", 0.0901, 0.8967, 0.8271]]}, "definitions": "The barrier for holes is the channel's valence edge less the insulator's, and that for electrons is the insulator's conduction edge less the channel's. By our own rule, the glass's valence edge passes over one filled level for every 20 anions, which in oxides usually puts it 0.2 to 0.7 eV under the highest, and with nitrogen can put it further. Its conduction edge passes over up to as many empty levels that are spread over fewer than ten atoms.", "run_times": ["r²SCAN and HSE06 on the channel's crystal in our DFT code (8 atoms): 28 s on 16 vCPUs (AMD EPYC).", "melt, quench and vibrations of the glass with PET-MAD, 6 runs (100 atoms): 776 to 1,995 s each on 4 vCPUs (AMD EPYC, Intel Xeon).", "r²SCAN relaxation of the glass in our DFT code, 6 runs (100 atoms): 135 to 831 s each on 16 vCPUs (AMD EPYC).", "levels of the glass in our DFT code, once with HSE06 and twice with dielectric-dependent PBE0, 6 runs (100 atoms): 531 to 915 s each on 16 vCPUs (AMD EPYC, Intel Xeon).", "melt and quench of the insulator on the channel with PET-MAD, 10 runs (240 atoms): 660 to 1,593 s each on 16 vCPUs (AMD EPYC, Intel Xeon).", "r²SCAN relaxation of the stack in our DFT code, 10 runs (240 atoms): 294 to 681 s each on 16 vCPUs (AMD EPYC, Intel Xeon)."]}